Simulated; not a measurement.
{"formula": "Na3Br2Cl", "space_group": "Immm", "property": "band gap under pressure", "method": {"name": "r²SCAN+rVV10, from cells of slightly less and more volume with the shape and atoms relaxed, at 0 K", "program": "dft", "known_error": "In our tests of r²SCAN on nine mostly stiff crystals without moments, the gap's dE/d ln V was on average 1.0 eV from the measured one and its dE/dP 7 meV per GPa, though a soft crystal's error per GPa can be many times that."}, "notes": ["The remaining notes are on the crystal's structure and ground state.", "The gap of a halide in r²SCAN+rVV10 is typically 25 to 35% too narrow, by our tests."], "values": {"gap_slope_with_pressure_meV_per_GPa": 139, "gap_slope_with_log_volume_eV": -3.57, "least_direct_gap_slope_with_log_volume_eV": -3.57, "hydrostatic_bulk_modulus_GPa": 25.7}, "structure": {"cell": {"a": 4.09, "b": 5.802, "c": 12.287}, "sites": [["Na", "2a", 0, 0, 0], ["Na", "4i", 0, 0, 0.3425], ["Br", "4j", 0.5, 0, 0.1678], ["Cl", "2d", 0.5, 0, 0.5]], "relaxed_in": "r²SCAN+rVV10", "starting_structure": "a calculated one from the Alexandria database"}, "ground_state": {"method": "r²SCAN+rVV10", "program": "dft", "energy_above_hull_meV_per_atom": 6, "band_gap_eV": 5.13, "magnetic_order": "none"}, "notes_on_the_results": {"notes": ["With 2% less and more volume (steps of 0.02 in ln V), and the shape and atoms relaxed, the pressure changes by +0.54 and −0.49 GPa, which is a bulk modulus of 25.7 GPa. Each 1% of volume changes a by 0.33%, b by 0.34% and c by 0.33%.", "The r²SCAN+rVV10 gap changes by +73 meV when squeezed and by −70 meV when stretched, so dE/d ln V is −3.57 eV and dE/dP is 138.9 meV per GPa.", "The gap stays direct, so the least direct gap has nearly the same slope."]}, "run_times": {"this_property": ["r²SCAN+rVV10 relaxation in a fixed cell, 6 runs (6 atoms, 243 k-points): from 3 s to 5 s (both of those: 3 steps) on 16 vCPUs (AMD EPYC), summing to 22 s.", "r²SCAN+rVV10 single point with band energies, 3 runs (6 atoms, 64 k-points): from 3 s (bands at 30 k-points) to 5 s (bands at 58 k-points) on 4 vCPUs (AMD EPYC), summing to 13 s.", "Together these used 6.7 vCPU-minutes."]}}